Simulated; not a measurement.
{"formula": "Hf5Nb", "space_group": "P-62m", "property": "electric field gradients and quadrupole couplings", "method": {"name": "r²SCAN", "program": "dft", "known_error": "In our tests on 74 crystals, 83 quadrupole couplings of various elements lay typically 10% from the measured ones, and within 25% four times in five, though small ones can be far off."}, "notes": ["The gradients are for atoms at rest. Vzz is the tensor's principal value of largest size. A coupling is the size of eQVzz/h, for the isotope's tabulated quadrupole moment Q (Stone, IAEA, INDC(NDS)-0833, 2021). A site's number counts its element's sites in the structure's order.", "Spin–orbit coupling is left out, which can move the gradients at and beside Hf. In our tests it moved some heavy elements' by next to nothing, and Bi's in Bi₂Se₃ by over half."], "caution": "Some of these results are doubtful; see the notes after them.", "structure": {"cell": {"a": 5.468, "c": 5.018}, "sites": [["Hf", "2c", "1/3", "2/3", 0], ["Hf", "3g", 0.3237, 0, 0.5], ["Nb", "1a", 0, 0, 0]], "relaxed_in": "r²SCAN", "starting_structure": "a calculated one from the Open Quantum Materials Database"}, "values": {"sites": {"Hf1": {"Vzz_1e21_V_per_m2": 12.6, "asymmetry": 0.0, "isotope": "177Hf", "quadrupole_coupling_size_MHz": 1023, "highest_NQR_line_MHz": 219}, "Hf2": {"Vzz_1e21_V_per_m2": -4.8, "asymmetry": 0.89, "isotope": "177Hf", "quadrupole_coupling_size_MHz": 391, "highest_NQR_line_MHz": 76.6}, "Nb": {"Vzz_1e21_V_per_m2": 2.85, "asymmetry": 0.0, "Vzz_axis": "along c", "isotope": "93Nb", "quadrupole_coupling_size_MHz": 22.1, "highest_NQR_line_MHz": 3.68}}}, "ground_state": {"method": "r²SCAN", "program": "dft", "energy_above_hull_meV_per_atom": 86, "magnetic_order": "none"}, "notes_on_the_results": {"notes": ["By Löwdin's projections, Nb's d orbitals hold 4.38 electrons, and dxy + dx²−y² − (dxz + dyz)/2 − dz² is +0.06, with z along the axis of Vzz. These counts move charge from anions to cations, so they compare only between sites with like neighbours, and to about 0.03 electron. A positive imbalance makes Vzz more positive, but uneven p orbitals, which aren't counted, often outweigh it.", "At Hf1 and Hf2, a coarser mesh of k-points may change the gradient by up to a quarter, or by 0.04 × 10²¹ V/m² where it is small.", "Where the asymmetry is near 1, Vzz's sign and axis say little."]}, "run_times": {"this_property": ["r²SCAN single point with electric field gradients, 2 runs (6 atoms): 59 s (1,872 k-points) and 2.1 min (3,600 k-points) on 4 vCPUs (Intel Xeon).", "r²SCAN single point (6 atoms, 810 k-points): 62 s on 4 vCPUs (Intel Xeon).", "Together these used 16 vCPU-minutes."]}}